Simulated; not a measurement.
{"material": "amorphous SiO₂/largely crystalline HfO₂ with an oxide layer of 75% Mg and 25% B", "family": "dipole layers between amorphous silica and largely crystalline hafnia", "design": {"dopant": "Mg", "codopant": "B", "share": 25}, "added_cations_1e14_per_cm2": {"B": 1.81, "Mg": 5.44}, "method": "Learned potentials made this structure. NEP89 quenched the two films, and PET-MAD relaxed them, and then, with every mass set to 25 u, melted the middle of the stack at 5000 K, held it at 3200 K for 4.5 ps, cooled it to 1400 K in 9 ps and then to 100 K, and relaxed it. r²SCAN at 500 eV (PAW, Γ point, dipole correction) then relaxed it for up to 12 steps, towards 0.12 eV/Å. Atoms tagged 0 stayed where the potentials put them, and those tagged 2 moved as one body. The undoped stacks' and crystalline oxides' values were calculated beforehand in the DFT code, with the same PAW files. A threshold shift is the vacuum step of a blank, which is the same stack with a layer of HfO₂, less this stack's.", "check_against_measurements": "This method missed its check: for six elements, differences between mean shifts were 0.32 V off, where 0.25 was allowed and predicting no change gives 0.44. That supports a large change's direction, and not its size. The other quantities are unchecked.", "limits": "There is no silicon channel, gate metal or fixed charge, and the layer was put at the interface by hand. The potentials have no explicit long-range electrostatics. PET-MAD's energies favour large dipoles more than r²SCAN's do, so it probably exaggerates differences between layers. The slab's free faces can set its gap. The melt's height is fixed by an assumed volume for each oxide, which the added thickness mostly repeats.", "note": "This is one small glass. Its step scatters from glass to glass by 0.6 to 1.2 V, depending on the layer, so only the mean of many is a prediction. A state's shares are as the DFT code divides it among the atoms, and another division would give other shares.", "zero_of_the_shifts": "The blank only adds HfO₂ to HfO₂, which should shift nothing, yet its vacuum step lies 0.26 ± 0.05 V from that of the stack with no layer, for an unknown cause. So the zero of these shifts is unsure by about that much, and those from the blank were mostly more negative than the measured ones. This layer's mean shift is negative from the blank and positive from the stack with no layer, so the calculation doesn't show which way it moves a threshold.", "threshold_shift_of_all_cells_V": {"mean": -0.248, "standard_error": 0.075, "cells": 127, "mean_from_the_stack_with_no_layer": 0.017}, "r2SCAN": {"vacuum_step_hafnia_less_silica_eV": -0.561, "slab_gap_eV": 4.391, "highest_filled_state_shares": {"O": 0.95, "Si": 0.0, "Hf": 0.05, "B": 0.0, "Mg": 0.0}, "lowest_empty_state_shares": {"O": 0.55, "Si": 0.09, "Hf": 0.28, "B": 0.01, "Mg": 0.08}, "threshold_shift_V": -1.366, "largest_force_left_eV_per_angstrom": 0.092, "dopants": {"B": {"effective_coordination_number": 2.97, "oxygen_bond_angstrom": 1.382, "share_of_its_oxygens_on_Si": 0.2, "share_of_its_oxygens_on_Hf": 0.6}, "Mg": {"effective_coordination_number": 4.43, "oxygen_bond_angstrom": 2.034, "share_of_its_oxygens_on_Si": 0.39, "share_of_its_oxygens_on_Hf": 0.74}}, "Si_O_Si_bridges": 44, "oxygens_on_one_Si": 8, "O_O_bonds": 0}, "structure_from_the_learned_potentials": {"cell_angstrom": [10.5, 10.5, 28.0], "elements": "O O O O Si O O Si Si Si O O Si O O O O Si Si O O O O O Si Si O Si O O O O O Si Si Si O Si Si Si Si O O O O O O Si O O O O O O O O O O Si Si Si O O Si O O Si O O O Si O O O O O Hf O O Hf O O O O Hf O O O O O O O Hf O Hf O Hf O O Hf O O Hf Hf Hf Hf O Hf Hf O O Hf O O Hf O O O O O O Hf Hf O Hf O O O O O Hf Hf Hf O O Hf O Hf O O Hf O O O B O Mg O Mg O O O B O O O O Mg Mg Mg Mg", "tags": "10110100000110001001000101100101011111111000110110010101111011101001000121111222212212211111221112221112111221121212212121112112121222221221122211111111111111111", "positions_angstrom": [[2.384, 6.774, 10.296], [8.428, 9.501, 7.388], [1.194, 2.4, 9.581], [0.878, 5.609, 12.958], [6.46, 1.243, 5.911], [6.644, 6.562, 13.049], [7.334, 5.438, 5.628], [0.918, 10.482, 6.425], [5.293, 10.36, 8.156], [8.407, 6.592, 6.087], [3.147, 2.494, 5.994], [8.816, 5.218, 12.404], [5.713, 7.82, 12.688], [2.041, 4.934, 5.964], [6.105, 4.55, 7.878], [6.341, 0.931, 7.504], [5.186, 10.126, 9.769], [0.314, 2.493, 8.238], [7.405, 8.448, 8.083], [1.774, 9.638, 10.511], [0.814, 1.424, 7.148], [8.409, 8.034, 5.256], [5.873, 8.886, 7.695], [4.633, 5.376, 9.92], [0.693, 5.272, 6.832], [6.584, 9.564, 10.42], [5.588, 1.851, 12.243], [3.574, 0.929, 6.039], [9.287, 2.164, 8.631], [5.525, 2.908, 9.812], [3.861, 0.274, 7.515], [3.307, 10.141, 12.755], [2.281, 0.068, 5.527], [0.602, 9.504, 9.331], [2.402, 5.562, 13.522], [10.321, 4.939, 11.913], [3.504, 5.417, 12.288], [0.917, 6.617, 9.595], [8.778, 1.256, 9.865], [7.321, 5.036, 13.017], [1.816, 10.142, 12.097], [7.872, 6.982, 7.579], [10.147, 10.115, 5.477], [5.003, 0.852, 5.241], [6.429, 9.219, 12.003], [0.076, 7.999, 9.604], [0.218, 3.897, 7.497], [6.461, 2.764, 11.166], [2.88, 2.909, 11.47], [9.927, 5.966, 6.061], [1.153, 6.205, 8.06], [4.672, 7.499, 11.479], [7.592, 0.254, 5.251], [2.669, 6.908, 14.337], [3.555, 4.084, 8.005], [7.518, 0.281, 9.997], [2.786, 4.169, 14.281], [8.047, 2.39, 10.897], [1.404, 2.464, 11.216], [6.264, 4.364, 6.246], [3.776, 6.272, 10.919], [9.992, 0.112, 9.827], [0.042, 5.557, 10.428], [4.898, 4.13, 8.918], [1.082, 1.072, 12.022], [6.743, 2.852, 5.796], [3.355, 4.049, 6.379], [0.182, 3.377, 11.809], [0.94, 9.397, 7.629], [4.732, 4.597, 5.691], [8.635, 9.6, 5.778], [7.307, 8.311, 9.702], [4.619, 9.619, 20.943], [3.248, 2.852, 17.018], [0.713, 0.843, 18.948], [5.968, 1.043, 18.705], [5.327, 0.209, 13.486], [7.388, 0.873, 22.703], [2.09, 9.618, 20.737], [0.848, 2.62, 22.325], [7.388, 7.876, 22.715], [8.269, 9.674, 17.094], [7.387, 4.368, 22.709], [4.944, 4.374, 22.752], [4.632, 1.089, 17.106], [4.944, 7.868, 22.754], [4.623, 2.622, 20.938], [8.532, 7.959, 19.074], [8.482, 0.928, 19.054], [8.453, 4.455, 19.15], [3.294, 4.343, 19.095], [4.449, 0.824, 15.084], [6.093, 2.62, 22.332], [9.866, 9.619, 20.946], [4.613, 4.452, 17.486], [5.085, 8.604, 13.961], [7.192, 2.738, 18.655], [4.946, 0.872, 22.754], [7.339, 6.128, 20.754], [6.091, 9.619, 22.335], [3.25, 6.066, 17.177], [3.243, 7.99, 19.074], [9.734, 0.98, 17.366], [0.842, 6.12, 22.328], [1.816, 2.506, 18.609], [1.827, 9.554, 18.438], [0.702, 4.192, 18.956], [3.505, 7.87, 21.223], [6.087, 6.121, 22.335], [9.254, 9.681, 13.949], [0.882, 5.309, 16.65], [8.752, 7.872, 21.236], [5.967, 4.394, 18.918], [7.337, 9.621, 20.75], [7.234, 6.168, 18.609], [4.622, 6.122, 20.935], [10.2, 4.374, 22.756], [8.528, 2.826, 17.162], [2.141, 7.873, 22.701], [5.867, 2.79, 16.821], [9.868, 6.124, 20.942], [1.776, 5.819, 18.618], [6.972, 9.702, 18.636], [3.212, 0.685, 18.592], [3.508, 4.371, 21.22], [5.748, 6.149, 17.074], [8.646, 6.246, 17.136], [2.094, 2.622, 20.737], [5.387, 9.648, 17.17], [2.141, 4.367, 22.694], [4.505, 7.802, 17.496], [3.51, 0.87, 21.22], [8.756, 4.372, 21.235], [10.201, 0.872, 22.754], [9.87, 2.624, 20.942], [0.846, 9.618, 22.327], [0.77, 7.596, 18.219], [8.758, 0.871, 21.232], [2.141, 0.868, 22.691], [6.01, 7.888, 18.907], [9.524, 8.072, 17.205], [2.092, 6.126, 20.741], [10.199, 7.868, 22.759], [7.343, 2.626, 20.748], [8.53, 0.226, 14.494], [7.275, 4.194, 14.351], [1.74, 3.67, 15.85], [7.199, 0.448, 14.173], [4.094, 3.462, 12.751], [6.364, 4.228, 11.909], [2.848, 8.771, 16.529], [9.081, 1.158, 15.317], [10.426, 8.983, 14.181], [1.056, 9.216, 13.325], [0.003, 8.055, 15.186], [0.336, 9.789, 17.088], [0.64, 2.426, 16.908], [3.076, 8.846, 14.412], [1.644, 7.045, 15.993], [9.732, 4.454, 17.534], [7.576, 2.647, 15.437]]}, "structure_after_r2SCAN": {"cell_angstrom": [10.5, 10.5, 28.0], "elements": "O O O O Si O O Si Si Si O O Si O O O O Si Si O O O O O Si Si O Si O O O O O Si Si Si O Si Si Si Si O O O O O O Si O O O O O O O O O O Si Si Si O O Si O O Si O O O Si O O O O O Hf O O Hf O O O O Hf O O O O O O O Hf O Hf O Hf O O Hf O O Hf Hf Hf Hf O Hf Hf O O Hf O O Hf O O O O O O Hf Hf O Hf O O O O O Hf Hf Hf O O Hf O Hf O O Hf O O O B O Mg O Mg O O O B O O O O Mg Mg Mg Mg", "tags": "10110100000110001001000101100101011111111000110110010101111011101001000121111222212212211111221112221112111221121212212121112112121222221221122211111111111111111", "positions_angstrom": [[2.513, 6.915, 10.2], [8.428, 9.501, 7.388], [1.216, 2.46, 9.557], [1.072, 5.668, 12.931], [6.46, 1.243, 5.911], [6.765, 6.705, 12.944], [7.334, 5.438, 5.628], [0.918, 10.482, 6.425], [5.293, 10.36, 8.156], [8.407, 6.592, 6.087], [3.147, 2.494, 5.994], [8.998, 5.405, 12.425], [5.824, 7.953, 12.613], [2.041, 4.934, 5.964], [6.105, 4.55, 7.878], [6.341, 0.931, 7.504], [5.208, 10.149, 9.769], [0.314, 2.493, 8.238], [7.405, 8.448, 8.083], [1.905, 9.767, 10.355], [0.814, 1.424, 7.148], [8.409, 8.034, 5.256], [5.873, 8.886, 7.695], [4.71, 5.462, 9.816], [0.693, 5.272, 6.832], [6.632, 9.603, 10.368], [5.672, 2.103, 12.233], [3.574, 0.929, 6.039], [9.287, 2.164, 8.631], [5.565, 2.931, 9.796], [3.861, 0.274, 7.515], [3.485, 10.282, 12.541], [2.281, 0.068, 5.527], [0.649, 9.542, 9.31], [2.62, 5.73, 13.407], [10.472, 5.029, 11.923], [3.682, 5.553, 12.163], [1.021, 6.678, 9.581], [8.818, 1.247, 9.859], [7.447, 5.195, 12.864], [1.982, 10.27, 11.924], [7.872, 6.982, 7.579], [10.147, 10.115, 5.477], [5.003, 0.852, 5.241], [6.572, 9.335, 11.958], [0.157, 8.042, 9.648], [0.218, 3.897, 7.497], [6.578, 2.897, 11.102], [2.932, 3.114, 11.379], [9.927, 5.966, 6.061], [1.153, 6.205, 8.06], [4.823, 7.642, 11.357], [7.592, 0.254, 5.251], [2.85, 7.124, 14.127], [3.555, 4.084, 8.005], [7.538, 0.302, 9.858], [3.076, 4.373, 14.181], [8.119, 2.348, 10.916], [1.474, 2.59, 11.17], [6.264, 4.364, 6.246], [3.915, 6.412, 10.806], [10.036, 0.124, 9.848], [0.212, 5.593, 10.431], [4.898, 4.13, 8.918], [1.231, 1.182, 11.949], [6.743, 2.852, 5.796], [3.355, 4.049, 6.379], [0.241, 3.447, 11.828], [0.94, 9.397, 7.629], [4.732, 4.597, 5.691], [8.635, 9.6, 5.778], [7.334, 8.316, 9.696], [4.811, 9.862, 20.581], [3.398, 3.054, 16.736], [0.876, 1.062, 18.612], [6.141, 1.274, 18.414], [5.474, 0.365, 13.349], [7.58, 1.115, 22.341], [2.282, 9.86, 20.375], [1.04, 2.862, 21.963], [7.579, 8.118, 22.353], [8.416, 9.895, 16.728], [7.579, 4.61, 22.347], [5.136, 4.616, 22.39], [4.778, 1.324, 16.87], [5.136, 8.11, 22.392], [4.815, 2.864, 20.576], [8.708, 8.2, 18.722], [8.654, 1.153, 18.7], [8.625, 4.682, 18.779], [3.475, 4.593, 18.738], [4.541, 1.039, 14.852], [6.284, 2.862, 21.97], [10.058, 9.861, 20.584], [4.777, 4.692, 17.119], [5.194, 8.747, 13.875], [7.359, 2.973, 18.305], [5.138, 1.114, 22.392], [7.531, 6.37, 20.392], [6.283, 9.862, 21.973], [3.413, 6.328, 16.849], [3.439, 8.244, 18.73], [9.911, 1.192, 17.036], [1.034, 6.362, 21.966], [1.968, 2.724, 18.296], [2.0, 9.767, 18.112], [0.862, 4.415, 18.638], [3.696, 8.112, 20.861], [6.279, 6.363, 21.973], [9.394, 9.827, 13.652], [1.065, 5.501, 16.328], [8.944, 8.114, 20.874], [6.136, 4.638, 18.541], [7.529, 9.864, 20.388], [7.402, 6.388, 18.243], [4.813, 6.364, 20.573], [10.392, 4.616, 22.394], [8.677, 3.018, 16.801], [2.333, 8.115, 22.339], [6.009, 2.987, 16.508], [10.06, 6.366, 20.58], [1.946, 6.023, 18.294], [7.145, 9.934, 18.293], [3.383, 0.928, 18.348], [3.699, 4.613, 20.858], [5.917, 6.384, 16.707], [8.82, 6.47, 16.787], [2.286, 2.865, 20.375], [5.558, 9.897, 16.854], [2.333, 4.609, 22.332], [4.691, 8.04, 17.154], [3.701, 1.112, 20.858], [8.947, 4.614, 20.873], [10.393, 1.114, 22.392], [10.062, 2.866, 20.58], [1.038, 9.86, 21.965], [0.96, 7.808, 17.86], [8.95, 1.113, 20.87], [2.333, 1.11, 22.329], [6.191, 8.111, 18.548], [9.68, 8.303, 16.888], [2.283, 6.369, 20.379], [10.39, 8.11, 22.397], [7.535, 2.868, 20.386], [8.717, 0.395, 14.215], [7.264, 4.29, 14.14], [1.886, 3.85, 15.586], [7.361, 0.644, 13.984], [4.19, 3.55, 12.684], [6.635, 4.437, 11.63], [2.997, 9.048, 16.248], [9.328, 1.341, 14.968], [10.559, 9.125, 13.909], [1.22, 9.335, 13.105], [0.128, 8.202, 14.904], [0.495, 9.997, 16.761], [0.779, 2.649, 16.595], [3.19, 9.061, 14.21], [1.786, 7.272, 15.756], [9.896, 4.666, 17.176], [7.701, 2.718, 15.116]]}, "run_times": ["melt and quench of 2 cells with the learned potential PET-MAD, 64 runs (161 atoms): 2,740 to 5,607 s each on 4 vCPUs (AMD EPYC, Intel Xeon).", "r²SCAN relaxation, 128 runs (161 atoms): 110 to 922 s each on 16 vCPUs (AMD EPYC, Intel Xeon).", "HSE06 single point, 4 runs (161 atoms): 529 to 701 s each on 16 vCPUs (AMD EPYC, Intel Xeon)."]}